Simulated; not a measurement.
{"formula": "Sr6GaN5", "space_group": "P6_3/mcm", "property": "elastic stiffness", "method": {"name": "r²SCAN, from the stresses under strains of about 1% with the atoms relaxed, at 0 K", "program": "dft", "known_error": "In our tests of r²SCAN on semiconductors and insulators without moments, the bulk modulus was typically 6% from the measured one (167 crystals), and the shear modulus 4%, mostly too high (57)."}, "notes": ["The constants are the independent ones, in Voigt's notation, with x along a and y in the plane of a and b.", "The first three moduli are a polycrystal's, as Hill's means of Reuss's and Voigt's bounds, and they give the sound speeds and the Debye temperature. The hydrostatic bulk modulus is a single crystal's, in the limit of zero pressure. The minimum conductivity is Cahill's estimate of what vibrations alone would carry in the same solid fully disordered, at high temperature, and isn't the crystal's.", "An elastically stable crystal can still have unstable vibrations."], "values": {"bulk_modulus_GPa": 66.6, "shear_modulus_GPa": 31.2, "young_modulus_GPa": 81.0, "poisson_ratio": 0.3, "elastically_stable": true, "elastic_constants_GPa": {"C11": 124, "C12": 49.6, "C13": 29.5, "C33": 134, "C44": 19.7}, "density_g_per_cm3": 4.42, "hydrostatic_bulk_modulus_GPa": 66.5, "bulk_modulus_bounds_GPa": [66.5, 66.7], "shear_modulus_bounds_GPa": [28.8, 33.6], "universal_anisotropy_index": 0.84, "bulk_over_shear_modulus": 2.13, "young_moduli_along_x_y_z_GPa": [102, 102, 124], "linear_compressibilities_along_x_y_z_per_TPa": [4.85, 4.85, 5.31], "longitudinal_sound_speed_km_per_s": 4.95, "transverse_sound_speed_km_per_s": 2.66, "mean_sound_speed_km_per_s": 2.97, "debye_temperature_K": 321, "minimum_lattice_thermal_conductivity_W_per_m_K": 0.75}, "structure": {"cell": {"a": 6.67, "c": 12.989}, "sites": [["Sr", "12k", 0.4074, 0, 0.124], ["Ga", "2a", 0, 0, 0.25], ["N", "4d", "1/3", "2/3", 0], ["N", "6g", 0.716, 0, 0.25]], "relaxed_in": "r²SCAN", "starting_structure": "a measured one from the Crystallography Open Database"}, "ground_state": {"method": "r²SCAN", "program": "dft", "energy_above_hull_meV_per_atom": 0, "magnetic_order": "none"}, "notes_on_the_results": {"notes": ["The remaining notes are on the crystal's structure and ground state.", "At its size, the gap in r²SCAN is typically 20 to 40% too narrow, by our tests, and can be under half the real one."]}, "run_times": {"this_property": ["r²SCAN relaxation in a fixed cell for the elastic constants, 5 runs (24 atoms, 144 k-points): from 41 s (5 steps) to 6.6 min (7 steps) on 16 vCPUs (Intel Xeon), summing to 15 min."]}}